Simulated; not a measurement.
{"material": "NiAl(110) on SnO₂(110) (rutile structure)", "family": "metal films on ceramics with which they would react", "design": {"metal": "NiAl(110)", "substrate": "SnO2(110)"}, "interface": "NiAl(110) on SnO₂(110) (rutile structure)", "metal_structure": "caesium chloride", "model": "A clean film on a clean face, at 0 K. It is strained to a common cell with at least six of its atoms to a layer, and never to a smaller one or a multiple of that, even where the two lattices match, so it usually meets the face at many different sites. The work of adhesion is the work to part them, or twice the metal's surface energy if that is less. The contact angle follows from it by the Young–Dupré equation.", "method": "r²SCAN+rVV10 with PAW at 450 eV, in the DFT code. The learned potential PET-MAD searched for the face's reconstruction and the film's placing, and DFT relaxed the lowest that it found, with the ceramic's lower half held and the film's outer layers rigid. There is no dipole correction. Each material's crystal and surface energy, and an insulator's band edges, were calculated once beforehand, and aren't among this design's timed runs.", "check_against_measurements": {"summary": "This method failed its check. On 45 pairs that would react, changes in the work of adhesion were 1.3 J/m² from those of liquid drops, mostly read at second hand, where 0.45 was allowed and predicting none gives 0.94. Under half of the large changes had the right sign. The drops' works were divided by 0.78, for temperature. A real drop lies on the products of its reaction, while this film lies on the unreacted crystal. The angle was not scored, and the height and any barrier are unchecked.", "properties": {}}, "warnings": ["A barrier below about 1 eV may be no barrier at all, since r²SCAN's Fermi level stops near its own conduction edge, which lies up to 0.8 eV below HSE06's.", "The film is perfectly ordered, and none of its elements is let gather at a face. Its contact angle is only formal."], "caution": "Some of these results are doubtful; see the notes after them.", "work_of_adhesion_J_per_m2": 1.63, "work_to_part_J_per_m2": 1.63, "work_to_part_before_sides_relax_J_per_m2": 2.97, "work_to_part_by_PET_MAD_J_per_m2": 1.11, "given_back_as_sides_relax_J_per_m2": {"film": 0.2, "ceramic": 1.14}, "contact_angle_degrees": 101, "metal_surface_energy_J_per_m2": 2.0, "ceramic_surface_energy_mean_of_both_faces_J_per_m2": 1.61, "first_layer_above_highest_ceramic_atom_angstrom": 1.55, "first_layer_to_nearest_ceramic_atom": {"Al–O": {"least_angstrom": 1.9, "mean_angstrom": 2.37, "film_atoms": 6, "film_atoms_near_the_least": 4, "near_means_within_angstrom": 0.35}, "Al–Sn": {"least_angstrom": 2.97, "mean_angstrom": 3.18, "film_atoms": 6, "film_atoms_near_the_least": 6, "near_means_within_angstrom": 0.35}, "Ni–O": {"least_angstrom": 2.1, "mean_angstrom": 2.74, "film_atoms": 6, "film_atoms_near_the_least": 2, "near_means_within_angstrom": 0.35}, "Ni–Sn": {"least_angstrom": 2.74, "mean_angstrom": 3.37, "film_atoms": 6, "film_atoms_near_the_least": 1, "near_means_within_angstrom": 0.35}}, "in_the_top_angstrom_of_a_cell_of_the_bare_face": "1 O", "area_angstrom2": 64.4, "film_principal_strains": [-0.0309, -0.041], "angle_as_laid_between_film_shortest_in_plane_bond_and_face_shortest_repeat_degrees": 0.0, "k_mesh": [4, 3, 1], "electron_barrier_with_HSE06_edges_eV": -0.38, "ceramic_HSE06_gap_on_its_mesh_eV": 2.92, "barrier_range_over_the_middle_atoms_eV": 1.11, "barrier_definition": "The bulk's HSE06 conduction edge, lined up on the electrostatic potential at the slab's middle atoms, less the slab's r²SCAN+rVV10 Fermi level. The range is the span of those atoms' line-ups. That span is between single sites of a thin, relaxed slab, and isn't the mean's error. In 173 test designs the innermost atoms alone moved the mean by at most about 0.25 eV.", "bulk_HSE06_and_r2SCAN_edges_seconds_on_16_CPUs": 33, "crystals": ["NiAl is indexed in Pm-3m, with a = 2.857 Å, as DFT relaxed it. It started from the Crystallography Open Database's entry 9008802, which PET-MAD relaxed first."], "structure_relaxed_by_PET_MAD": {"cell_angstrom": [[-6.712, 0.0, 0.0], [0.0, -9.592, 0.0], [0.0, 0.0, 28.167]], "elements": ["O", "O", "O", "Sn", "Sn", "Sn", "Sn", "Sn", "Sn", "O", "O", "O", "O", "O", "O", "O", "O", "O", "O", "O", "O", "Sn", "Sn", "Sn", "Sn", "Sn", "Sn", "O", "O", "O", "O", "O", "O", "O", "O", "O", "O", "O", "O", "Sn", "Sn", "Sn", "Sn", "Sn", "Sn", "O", "O", "O", "O", "O", "O", "O", "O", "O", "Al", "Al", "Al", "Al", "Al", "Al", "Ni", "Ni", "Ni", "Ni", "Ni", "Ni", "Al", "Al", "Al", "Al", "Al", "Al", "Ni", "Ni", "Ni", "Ni", "Ni", "Ni", "Al", "Al", "Al", "Al", "Al", "Al", "Ni", "Ni", "Ni", "Ni", "Ni", "Ni", "Al", "Al", "Al", "Al", "Al", "Al", "Ni", "Ni", "Ni", "Ni", "Ni", "Ni"], "positions_angstrom": [[-3.357, -6.395, 5.5], [-3.357, -3.197, 5.5], [-3.357, 0.0, 5.5], [-0.0, -6.395, 6.886], [-0.0, -3.198, 6.886], [-0.0, -0.0, 6.886], [-3.356, -4.796, 6.672], [-3.356, -1.599, 6.672], [-3.356, -7.994, 6.672], [-5.468, -4.796, 6.657], [-5.468, -1.599, 6.657], [-5.468, -7.994, 6.657], [-1.244, -4.796, 6.657], [-1.244, -1.599, 6.657], [-1.244, -7.994, 6.657], [-3.355, -6.395, 8.12], [-3.355, -3.198, 8.12], [-3.355, -0.0, 8.12], [-0.0, -6.395, 8.879], [-0.0, -3.197, 8.879], [-0.0, 0.0, 8.879], [-3.356, -6.395, 10.178], [-3.356, -3.197, 10.178], [-3.356, 0.0, 10.178], [0.0, -4.796, 10.178], [0.0, -1.599, 10.178], [0.0, -7.994, 10.178], [-2.052, -4.796, 10.178], [-2.052, -1.599, 10.178], [-2.052, -7.994, 10.178], [-4.66, -4.796, 10.178], [-4.66, -1.599, 10.178], [-4.66, -7.994, 10.178], [-0.0, -6.395, 11.575], [0.014, -3.204, 11.514], [-0.017, 0.007, 11.515], [-3.354, -6.393, 12.257], [-3.358, -3.218, 12.216], [-3.347, 0.025, 12.215], [0.005, -6.392, 13.731], [0.04, -3.168, 13.577], [-0.032, -0.023, 13.581], [-3.296, -4.78, 13.476], [-3.353, -1.596, 13.393], [-3.408, -8.007, 13.476], [-5.316, -4.774, 13.619], [-5.374, -1.588, 13.425], [-5.41, -8.014, 13.531], [-1.294, -4.769, 13.536], [-1.331, -1.603, 13.431], [-1.388, -8.007, 13.626], [-3.355, -6.389, 14.951], [-3.23, -3.067, 14.894], [-3.474, -0.12, 14.892], [-2.204, -2.454, 16.367], [-2.225, -7.128, 16.401], [0.017, -3.99, 16.463], [-4.496, -10.319, 16.367], [-0.005, -8.781, 16.464], [-4.476, -5.645, 16.408], [-4.461, -3.208, 16.613], [-4.51, -7.981, 16.831], [-2.187, -4.794, 16.828], [0.007, -1.59, 16.405], [-2.24, -9.563, 16.613], [0.006, -6.385, 16.486], [-3.363, -3.972, 18.634], [-3.337, -8.803, 18.635], [-1.084, -5.605, 18.634], [-5.598, -2.38, 18.542], [-1.103, -10.393, 18.542], [-5.617, -7.168, 18.635], [-3.35, -1.592, 18.489], [-3.349, -6.388, 18.562], [-1.109, -3.179, 18.595], [-5.59, -9.595, 18.596], [-1.116, -7.999, 18.558], [-5.584, -4.775, 18.56], [-2.23, -2.39, 20.646], [-2.23, -7.186, 20.646], [0.007, -3.988, 20.646], [-4.468, -10.383, 20.646], [0.007, -8.785, 20.646], [-4.468, -5.587, 20.646], [-4.468, -3.189, 20.646], [-4.468, -7.985, 20.646], [-2.23, -4.788, 20.646], [0.007, -1.59, 20.646], [-2.23, -9.584, 20.646], [0.007, -6.387, 20.646], [-3.349, -3.989, 22.666], [-3.349, -8.785, 22.666], [-1.112, -5.587, 22.666], [-5.586, -2.39, 22.666], [-1.112, -10.383, 22.666], [-5.586, -7.186, 22.666], [-3.349, -1.59, 22.666], [-3.349, -6.387, 22.666], [-1.112, -3.189, 22.666], [-5.586, -9.584, 22.666], [-1.112, -7.985, 22.666], [-5.586, -4.788, 22.666]]}, "structure_relaxed_by_DFT": {"cell_angstrom": [[-6.712, 0.0, 0.0], [0.0, -9.592, 0.0], [0.0, 0.0, 28.167]], "elements": ["O", "O", "O", "Sn", "Sn", "Sn", "Sn", "Sn", "Sn", "O", "O", "O", "O", "O", "O", "O", "O", "O", "O", "O", "O", "Sn", "Sn", "Sn", "Sn", "Sn", "Sn", "O", "O", "O", "O", "O", "O", "O", "O", "O", "O", "O", "O", "Sn", "Sn", "Sn", "Sn", "Sn", "Sn", "O", "O", "O", "O", "O", "O", "O", "O", "O", "Al", "Al", "Al", "Al", "Al", "Al", "Ni", "Ni", "Ni", "Ni", "Ni", "Ni", "Al", "Al", "Al", "Al", "Al", "Al", "Ni", "Ni", "Ni", "Ni", "Ni", "Ni", "Al", "Al", "Al", "Al", "Al", "Al", "Ni", "Ni", "Ni", "Ni", "Ni", "Ni", "Al", "Al", "Al", "Al", "Al", "Al", "Ni", "Ni", "Ni", "Ni", "Ni", "Ni"], "positions_angstrom": [[-3.357, -6.395, 5.5], [-3.357, -3.197, 5.5], [-3.357, 0.0, 5.5], [-0.0, -6.395, 6.886], [-0.0, -3.198, 6.886], [-0.0, -0.0, 6.886], [-3.356, -4.796, 6.672], [-3.356, -1.599, 6.672], [-3.356, -7.994, 6.672], [-5.468, -4.796, 6.657], [-5.468, -1.599, 6.657], [-5.468, -7.994, 6.657], [-1.244, -4.796, 6.657], [-1.244, -1.599, 6.657], [-1.244, -7.994, 6.657], [-3.355, -6.395, 8.12], [-3.355, -3.198, 8.12], [-3.355, -0.0, 8.12], [-0.0, -6.395, 8.879], [-0.0, -3.197, 8.879], [-0.0, 0.0, 8.879], [-3.356, -6.395, 10.178], [-3.356, -3.197, 10.178], [-3.356, 0.0, 10.178], [0.0, -4.796, 10.178], [0.0, -1.599, 10.178], [0.0, -7.994, 10.178], [-2.052, -4.796, 10.178], [-2.052, -1.599, 10.178], [-2.052, -7.994, 10.178], [-4.66, -4.796, 10.178], [-4.66, -1.599, 10.178], [-4.66, -7.994, 10.178], [0.001, -6.395, 11.554], [0.018, -3.205, 11.498], [-0.017, 0.009, 11.498], [-3.355, -6.393, 12.242], [-3.362, -3.224, 12.196], [-3.348, 0.031, 12.196], [0.002, -6.392, 13.75], [0.04, -3.167, 13.578], [-0.037, -0.026, 13.577], [-3.295, -4.778, 13.468], [-3.355, -1.597, 13.369], [-3.414, -8.008, 13.469], [-5.312, -4.78, 13.606], [-5.369, -1.586, 13.387], [-5.413, -8.013, 13.511], [-1.296, -4.773, 13.51], [-1.341, -1.606, 13.387], [-1.397, -8.006, 13.607], [-3.354, -6.392, 14.943], [-3.23, -3.062, 14.866], [-3.476, -0.129, 14.866], [-2.198, -2.464, 16.346], [-2.23, -7.128, 16.394], [0.016, -3.996, 16.427], [-4.506, -10.314, 16.348], [-0.007, -8.781, 16.427], [-4.474, -5.651, 16.394], [-4.46, -3.219, 16.566], [-4.527, -7.978, 16.811], [-2.176, -4.8, 16.811], [0.004, -1.592, 16.293], [-2.242, -9.56, 16.566], [0.004, -6.389, 16.486], [-3.369, -3.967, 18.6], [-3.332, -8.809, 18.6], [-1.083, -5.613, 18.615], [-5.604, -2.371, 18.485], [-1.097, -10.405, 18.486], [-5.619, -7.163, 18.615], [-3.351, -1.592, 18.428], [-3.351, -6.388, 18.534], [-1.112, -3.19, 18.562], [-5.59, -9.586, 18.563], [-1.116, -8.005, 18.502], [-5.586, -4.77, 18.502], [-2.231, -2.39, 20.609], [-2.231, -7.186, 20.609], [0.006, -3.989, 20.609], [-4.468, -10.384, 20.609], [0.006, -8.785, 20.609], [-4.468, -5.588, 20.609], [-4.468, -3.189, 20.609], [-4.468, -7.986, 20.609], [-2.231, -4.788, 20.609], [0.006, -1.591, 20.609], [-2.231, -9.584, 20.609], [0.006, -6.387, 20.609], [-3.35, -3.989, 22.63], [-3.35, -8.785, 22.63], [-1.112, -5.588, 22.63], [-5.587, -2.39, 22.63], [-1.112, -10.384, 22.63], [-5.587, -7.186, 22.63], [-3.35, -1.591, 22.63], [-3.35, -6.387, 22.63], [-1.112, -3.189, 22.63], [-5.587, -9.584, 22.63], [-1.112, -7.986, 22.63], [-5.587, -4.788, 22.63]]}, "notes_on_the_results": {"known_limit": "The work to part is the strained film's, while the metal's surface energy is the unstrained one. The contact angle, the cap on the work of adhesion and any interface energy therefore mix the two, and may be biased where the strain changes the film's area by over 5%, as it does in this cell. The size of that bias wasn't calculated. The size of a negative barrier is unsure. Such a value says only that this method finds no barrier, with r²SCAN+rVV10's Fermi level above even HSE06's bulk conduction edge. Electrons can then enter the ceramic and bend its bands over 1 to 3 nm, so the value depends on the depth at which it's read, which here is the middle of a thin slab. On TiO₂ and titanates, and less so on NaTaO₃ and WO₃, a negative value may come more from the line-up than from bending, as it depends on which atoms place the edge. Which atoms place the edge correctly wasn't established.", "warnings": ["By PET-MAD's energies of known phases, these two would react, by 0.72 eV an atom. This is their contact before any new phase has grown."]}, "run_times": ["search of a film's placings with PET-MAD (102 atoms): 76 s on 16 vCPUs (Intel Xeon).", "r²SCAN+rVV10 relaxation of a slab, 5 runs (48 to 102 atoms): 51 to 505 s each on 16 vCPUs (AMD EPYC, Intel Xeon).", "r²SCAN+rVV10 levels of a slab (102 atoms): 87 s on 16 vCPUs (Intel Xeon)."]}